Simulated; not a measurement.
{"formula": "Y2Te3", "space_group": "R-3m", "property": "point defect", "of": {"defect": "Te vacancy", "site": ["Te", "6c", 0, 0, 0.2196]}, "method": {"name": "DD-RSH-CAM supercell at one k-point, with the atoms held where r²SCAN+rVV10 left them after a search in PBEsol, and corrected for its size", "program": "VASP 6.6.1, with our DFT code for the band gap and the permittivities, and pydefect 0.10.1 for the correction", "known_error": "Seven anion vacancies' levels were 0.2 eV from measured ones on average."}, "notes": ["Charges from +2 to 0 were calculated, in a supercell of 50 atoms whose images lie 11.5 Å apart. There, at one mean-value k-point, away from Γ, VASP relaxed seven defect structures with PBEsol, and then, with r²SCAN+rVV10, the best at each charge that the defect held. A relaxation stops, often at its first step in the second functional, once it is predicted to gain under 4 meV more in the first or 8 meV in the second, and that gain is counted. One that runs out of steps may have up to 50 meV left. The size correction (after Kumagai and Oba) uses a static permittivity of 7.7 to 17.2 by axis. Of two sites it is on the one that is lowest at a charge of +2, by 1.14 eV in PBEsol. Its other charges were started only there, and on another site its levels may differ.", "The remaining notes are on the crystal's structure and ground state.", "The gap in r²SCAN+rVV10 is typically 20 to 30% too narrow, by our tests.", "With spin–orbit coupling a gap in r²SCAN+rVV10 is usually too narrow, so it needn't be nearer the real one than the gap without."], "caution": "Some of these results are doubtful; see the notes after them.", "structure": {"cell": {"a": 4.365, "c": 31.413}, "sites": [["Y", "6c", 0, 0, 0.3969], ["Te", "3a", 0, 0, 0], ["Te", "6c", 0, 0, 0.2196]], "relaxed_in": "r²SCAN+rVV10", "starting_structure": "a calculated one from the Alexandria database"}, "values": {"host_band_gap_eV": 1.67, "stable_charges": [2, 1, 0], "further_charges_may_be_stable": true, "transition_levels": [{"charges": "+2/+1", "above_valence_band_eV": 0.93, "below_conduction_band_eV": 0.74}, {"charges": "+1/0", "above_valence_band_eV": 1.48, "below_conduction_band_eV": 0.19}]}, "ground_state": {"method": "r²SCAN+rVV10", "program": "our DFT code", "energy_above_hull_meV_per_atom": 74, "magnetic_order": "none"}, "notes_on_the_results": {"notes": ["VASP then ran DD-RSH-CAM on three of the defect's structures and on the perfect cell, with the atoms held. Those are the states that were stable in r²SCAN or might become so, and the hybrid hasn't tested any other charge. The valence-band top is the perfect cell's highest level, moved by r²SCAN's step from its k-point to the true top, and the gap of 1.7 eV is DD-RSH-CAM's by our DFT code. These values leave out spin–orbit coupling, which narrows the ground state's gap by 0.21 eV. DD-RSH-CAM's share of exact exchange falls from 100% at short range to 12% at long range, which is the inverse of the crystal's electronic permittivity, and is half way between at 0.4 Å.", "As the Fermi level rises through the gap, the defect's charge goes from +2 to +1, then 0. (+2/+1) lies 0.93 eV above the valence-band top and 0.74 eV below the conduction-band bottom. (+1/0) lies 1.48 eV above the valence-band top and 0.19 eV below the conduction-band bottom. No negative state was found to be stable in the gap.", "Counting from the valence-band top, the study from r²SCAN+rVV10's energies, in HSE06's gap of 1.5 eV, has (+2/+1) at 0.68 eV; (+1/0) at 1.34 eV. That puts (+2/+1) 0.83 eV and (+1/0) 0.17 eV below HSE06's conduction-band bottom.", "At a charge of +2, its 3 nearest Y (at first 2.97 Å away) move about 0.35 Å outwards. At a charge of +1, with one unpaired electron and 78% of the atoms' spin on three Y, its 3 nearest Y (at first 2.97 Å away) move about 0.1 Å outwards. At a charge of 0, its 3 nearest Y (at first 2.97 Å away) move about 0.05 Å inwards.", "No run was made at a negative charge, since the search stops where PBEsol shows no level of the defect's own for more electrons, so such a state isn't ruled out.", "The remaining notes are on the crystal's structure and ground state.", "The crystal lies 74 meV per atom above another structure of this formula, one from the Materials Project in space group Fddd."]}, "run_times": {"this_property": ["Our DFT code, r²SCAN DFPT permittivity and Born charges with their ground state (5 atoms, 100 k-points, 500-point k-mesh for the density and further k-points of its own for the field's response): 80 s on 4 vCPUs (Intel Xeon).", "Our DFT code, RPA@r²SCAN dielectric matrix at one q-point with its ground state (5 atoms, 4 k-points, 721 empty bands, 150 eV screening cutoff): 6 s on 16 vCPUs (Intel Xeon).", "Our DFT code, DD-RSH-CAM single point (5 atoms, 100 k-points): 82 s on 16 vCPUs (Intel Xeon).", "Our DFT code, DD-RSH-CAM's screened stand-in single point with band energies (5 atoms, 100 k-points, bands at 4 k-points): 65 s on 16 vCPUs (Intel Xeon).", "Our DFT code, r²SCAN single point, 2 runs (5 atoms): 5 s (64 k-points) and 9 s (338 k-points) on 4 vCPUs (Intel Xeon).", "Our DFT code, r²SCAN single point with band energies, 4 runs (5 atoms): from 7 s (64 k-points, bands at 19 k-points) to 9 s (64 k-points, bands at 49 k-points) on 4 vCPUs (Intel Xeon), summing to 31 s.", "Our DFT code, HSE06 single point with band energies (5 atoms, 100 k-points, bands at 4 k-points): 80 s on 16 vCPUs (Intel Xeon).", "Our DFT code, r²SCAN DFPT Γ-point phonons, permittivity and Born charges with their ground state (5 atoms, 100 k-points, 500-point k-mesh for the density and further k-points of its own for the field's response): 71 s on 16 vCPUs (Intel Xeon).", "pydefect, finite-size charge corrections, 8 runs: 2 to 4 s each on 4 vCPUs, summing to 23 s.", "Its runs, timed or not, include those on the perfect crystal, and the semilocal search for the defect's structures."]}}